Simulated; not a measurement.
{"material": "amorphous SiO₂/largely crystalline HfO₂ with an oxide layer of 75% Ge and 25% Gd", "family": "dipole layers between amorphous silica and largely crystalline hafnia", "design": {"dopant": "Gd", "codopant": "Ge", "share": 75}, "added_cations_1e14_per_cm2": {"Gd": 1.81, "Ge": 5.44}, "method": "Learned potentials made this structure. NEP89 quenched the two films, and PET-MAD relaxed them, and then, with every mass set to 25 u, melted the middle of the stack at 5000 K, held it at 3200 K for 4.5 ps, cooled it to 1400 K in 9 ps and then to 100 K, and relaxed it. r²SCAN in VASP at 420 eV (PAW, Γ point, dipole correction) then relaxed it for up to 12 steps, towards 0.12 eV/Å. Atoms tagged 0 stayed where the potentials put them, and those tagged 2 moved as one body. A threshold shift is the vacuum step of a blank, which is the same stack with a layer of HfO₂, less this stack's. The learned potential is poor for open 4f shells, so it melted Y in place of Gd, and only the DFT relaxation tells the two apart. There Gd is trivalent, with its 4f electrons held in the core, so their levels are left out of the gap. Our DFT code has no PAW file of Eu, Gd or Yb with 4f in the core, so VASP calculated these cells. The undoped ones are our DFT code's.", "check_against_measurements": "This method missed its check: for six elements, differences between mean shifts were 0.32 V off, where 0.25 was allowed and predicting no change gives 0.44. That supports a large change's direction, and not its size. The other quantities are unchecked. Measured with Gd alone, in other stacks: about −0.35 V from a cap of unknown dose, though +0.11 V without the gate's silicon overlayer (Caraveo-Frescas et al., Applied Physics Letters, 2012). No measured shift was compared for Ge.", "limits": "There is no silicon channel, gate metal or fixed charge, and the layer was put at the interface by hand. The potentials have no explicit long-range electrostatics. PET-MAD's energies favour large dipoles more than r²SCAN's do, so it probably exaggerates differences between layers. The slab's free faces can set its gap. The melt's height is fixed by an assumed volume for each oxide, which the added thickness mostly repeats.", "note": "This is one small glass. Its step scatters from glass to glass by 0.6 to 1.2 V, depending on the layer, so only the mean of many is a prediction. A state's shares are of its weight inside VASP's PAW spheres, and another division would give other shares.", "zero_of_the_shifts": "The blank only adds HfO₂ to HfO₂, which should shift nothing, yet its vacuum step lies 0.26 ± 0.05 V from that of the stack with no layer, for an unknown cause. So the zero of these shifts is unsure by about that much, and those from the blank were mostly more negative than the measured ones. This layer's mean shift is negative from the blank and positive from the stack with no layer, so the calculation doesn't show which way it moves a threshold.", "threshold_shift_of_all_cells_V": {"mean": -0.176, "standard_error": 0.08, "cells": 125, "mean_from_the_stack_with_no_layer": 0.092}, "r2SCAN": {"vacuum_step_hafnia_less_silica_eV": -1.534, "slab_gap_eV": 4.14, "highest_filled_state_shares": {"O": 0.95, "Si": 0.0, "Hf": 0.01, "Gd": 0.02, "Ge": 0.03}, "lowest_empty_state_shares": {"O": 0.14, "Si": 0.0, "Hf": 0.86, "Gd": 0.0, "Ge": 0.0}, "threshold_shift_V": -0.085, "largest_force_left_eV_per_angstrom": 0.106, "dopants": {"Gd": {"effective_coordination_number": 5.22, "oxygen_bond_angstrom": 2.295, "share_of_its_oxygens_on_Si": 0.09, "share_of_its_oxygens_on_Hf": 0.73}, "Ge": {"effective_coordination_number": 4.06, "oxygen_bond_angstrom": 1.775, "share_of_its_oxygens_on_Si": 0.43, "share_of_its_oxygens_on_Hf": 0.39}}, "Si_O_Si_bridges": 41, "oxygens_on_one_Si": 14, "O_O_bonds": 0}, "structure_from_the_learned_potentials": {"cell_angstrom": [10.5, 10.5, 29.0], "elements": "O O O O O O Si Si O Si Si O Si Si O O O Si O O O O O Si O Si O O O O O O Si O O Si Si Si O Si O O O O Si O O O Si O O Si Si Si O Si O O O Si O Si O O O Si O O O Si O O O Hf O Hf O O Hf O O O O O Hf Hf O O O O O O Hf O Hf O O O O Hf O O O O O O Hf Hf Hf Hf O O Hf O O O Hf Hf O O O Hf O O O Hf Hf Hf O Hf O O O Hf Hf O O Hf O O O O O Hf O O Gd O O O Ge O O O O Ge Gd O O O O O Ge Ge Ge O Ge", "tags": "01001011010111000000111110000110010111011001010100001110001000111111111121122112221212221211211211112221111212112222212221212222212112111211211111111111111111111111111", "positions_angstrom": [[6.141, 8.973, 7.471], [7.245, 2.547, 15.778], [9.391, 1.949, 9.23], [10.166, 5.298, 6.424], [0.979, 7.768, 10.091], [6.963, 2.756, 8.583], [8.356, 3.194, 9.365], [2.898, 7.342, 13.297], [1.742, 6.793, 5.652], [4.6, 10.49, 10.402], [8.683, 5.002, 7.031], [8.99, 0.181, 11.439], [9.312, 4.003, 12.069], [7.858, 7.517, 14.231], [5.403, 3.307, 6.625], [3.148, 7.397, 7.829], [1.824, 9.548, 8.153], [3.17, 6.574, 6.425], [3.683, 3.306, 8.603], [4.172, 9.455, 9.22], [6.042, 9.838, 10.736], [8.625, 3.863, 13.511], [9.372, 5.608, 11.643], [3.956, 2.987, 10.15], [5.299, 7.144, 10.421], [0.199, 6.823, 6.175], [8.494, 9.266, 6.746], [4.538, 7.1, 5.696], [6.724, 8.22, 5.175], [4.748, 1.569, 10.102], [3.095, 2.573, 19.767], [7.877, 6.436, 6.809], [0.592, 8.653, 8.74], [2.645, 4.242, 13.17], [10.077, 9.801, 9.224], [9.033, 0.39, 9.779], [1.68, 6.891, 11.263], [6.106, 8.313, 11.239], [7.638, 0.006, 8.985], [7.917, 6.306, 11.601], [5.526, 8.509, 12.763], [3.407, 5.007, 6.676], [8.854, 4.558, 8.604], [3.189, 7.405, 11.661], [5.357, 8.448, 6.114], [0.311, 3.432, 12.094], [4.016, 9.436, 6.456], [1.75, 0.106, 15.819], [8.147, 7.855, 5.964], [7.968, 3.675, 6.345], [6.979, 1.038, 6.637], [7.304, 10.127, 7.458], [1.249, 1.639, 16.224], [5.517, 5.571, 10.102], [8.542, 0.706, 14.123], [4.506, 4.257, 7.592], [0.11, 7.644, 7.577], [5.345, 5.358, 8.505], [7.673, 7.826, 11.088], [3.329, 9.028, 7.904], [9.567, 7.525, 5.197], [6.842, 2.643, 6.973], [1.7, 5.311, 10.877], [8.461, 8.756, 13.41], [1.294, 6.973, 12.908], [9.144, 10.199, 13.016], [4.698, 4.317, 10.773], [1.144, 7.886, 15.539], [8.353, 3.279, 10.985], [1.81, 3.969, 11.805], [9.701, 9.587, 16.215], [3.688, 10.4, 11.742], [10.098, 3.594, 23.823], [9.986, 9.202, 18.431], [4.508, 0.293, 17.927], [10.096, 10.285, 22.298], [4.846, 9.167, 22.01], [2.8, 7.617, 19.174], [4.581, 6.67, 19.689], [4.846, 6.445, 21.811], [4.847, 3.915, 22.001], [6.594, 3.596, 23.82], [2.012, 2.075, 17.605], [8.346, 9.17, 22.005], [3.201, 3.886, 18.206], [6.596, 5.034, 22.291], [10.098, 6.401, 23.763], [10.094, 1.152, 23.774], [4.221, 7.436, 16.571], [1.345, 9.165, 22.006], [9.991, 5.216, 20.084], [3.028, 5.298, 20.171], [1.345, 7.693, 23.395], [3.165, 0.065, 20.22], [9.868, 4.07, 18.267], [8.347, 3.92, 22.009], [6.626, 0.08, 19.868], [3.989, 6.389, 14.069], [6.575, 2.661, 20.176], [8.476, 0.853, 16.116], [4.854, 1.194, 21.814], [8.346, 6.447, 21.808], [3.093, 8.841, 23.825], [1.6, 2.51, 14.921], [5.092, 2.763, 18.079], [10.208, 7.807, 19.975], [6.545, 4.076, 18.782], [1.346, 2.446, 23.399], [8.468, 6.676, 19.728], [4.845, 7.694, 23.398], [5.355, 8.349, 18.864], [8.166, 2.886, 18.228], [10.098, 5.032, 22.291], [3.097, 6.398, 23.767], [1.35, 6.442, 21.809], [10.094, 8.842, 23.822], [3.096, 10.279, 22.297], [4.77, 1.371, 19.668], [6.595, 6.402, 23.766], [6.596, 8.843, 23.823], [8.347, 1.2, 21.814], [1.478, 1.123, 19.61], [1.348, 3.913, 22.005], [10.334, 2.493, 19.526], [3.097, 3.592, 23.822], [3.097, 5.031, 22.292], [8.345, 7.697, 23.393], [4.848, 2.448, 23.396], [3.099, 1.15, 23.766], [8.485, 1.512, 19.73], [1.342, 1.193, 21.816], [7.97, 8.353, 18.654], [1.362, 4.777, 18.253], [6.596, 10.285, 22.298], [7.958, 4.371, 15.248], [10.096, 0.032, 20.201], [6.729, 10.359, 16.813], [8.346, 2.447, 23.4], [10.174, 1.861, 16.514], [9.678, 4.642, 16.314], [6.6, 1.152, 23.774], [6.564, 5.65, 20.194], [4.821, 5.232, 18.344], [1.255, 6.412, 19.588], [7.018, 5.359, 10.654], [0.007, 6.995, 17.715], [3.246, 9.051, 17.558], [8.998, 6.68, 15.1], [4.811, 0.461, 14.404], [8.156, 5.341, 18.282], [2.351, 4.092, 14.883], [7.39, 6.352, 13.159], [1.403, 5.459, 15.338], [6.568, 7.843, 15.147], [3.593, 3.816, 16.106], [5.193, 6.699, 15.374], [5.199, 1.562, 16.159], [2.582, 2.82, 10.971], [8.727, 0.296, 18.183], [3.044, 8.837, 13.948], [1.299, 10.006, 18.344], [6.208, 5.254, 15.605], [0.088, 6.42, 15.99], [4.356, 9.79, 13.248], [6.601, 9.508, 18.387], [0.226, 9.955, 13.446], [0.592, 9.456, 15.086]]}, "structure_after_r2SCAN": {"cell_angstrom": [10.5, 10.5, 29.0], "elements": "O O O O O O Si Si O Si Si O Si Si O O O Si O O O O O Si O Si O O O O O O Si O O Si Si Si O Si O O O O Si O O O Si O O Si Si Si O Si O O O Si O Si O O O Si O O O Si O O O Hf O Hf O O Hf O O O O O Hf Hf O O O O O O Hf O Hf O O O O Hf O O O O O O Hf Hf Hf Hf O O Hf O O O Hf Hf O O O Hf O O O Hf Hf Hf O Hf O O O Hf Hf O O Hf O O O O O Hf O O Gd O O O Ge O O O O Ge Gd O O O O O Ge Ge Ge O Ge", "tags": "01001011010111000000111110000110010111011001010100001110001000111111111121122112221212221211211211112221111212112222212221212222212112111211211111111111111111111111111", "positions_angstrom": [[6.141, 8.973, 7.471], [6.819, 2.665, 15.586], [9.391, 1.949, 9.23], [10.166, 5.298, 6.424], [0.928, 7.773, 10.083], [6.963, 2.756, 8.583], [8.349, 3.191, 9.354], [2.749, 7.354, 13.293], [1.742, 6.793, 5.652], [4.535, 10.523, 10.39], [8.683, 5.002, 7.031], [8.858, 0.214, 11.376], [9.166, 4.015, 12.072], [7.61, 7.607, 14.204], [5.403, 3.307, 6.625], [3.148, 7.397, 7.829], [1.824, 9.548, 8.153], [3.17, 6.574, 6.425], [3.683, 3.306, 8.603], [4.172, 9.455, 9.22], [5.978, 9.892, 10.772], [8.456, 3.895, 13.503], [9.229, 5.631, 11.687], [3.869, 3.016, 10.165], [5.198, 7.178, 10.397], [0.199, 6.823, 6.175], [8.494, 9.266, 6.746], [4.538, 7.1, 5.696], [6.724, 8.22, 5.175], [4.685, 1.613, 10.167], [2.583, 2.793, 19.625], [7.877, 6.436, 6.809], [0.592, 8.653, 8.74], [2.44, 4.292, 13.121], [10.077, 9.801, 9.224], [9.027, 0.395, 9.751], [1.568, 6.874, 11.255], [5.99, 8.345, 11.233], [7.638, 0.006, 8.985], [7.771, 6.315, 11.638], [5.356, 8.537, 12.74], [3.407, 5.007, 6.676], [8.854, 4.558, 8.604], [3.088, 7.343, 11.666], [5.357, 8.448, 6.114], [0.156, 3.423, 12.049], [4.016, 9.436, 6.456], [1.314, 0.358, 15.718], [8.147, 7.855, 5.964], [7.968, 3.675, 6.345], [6.979, 1.038, 6.637], [7.304, 10.127, 7.458], [0.701, 1.858, 16.106], [5.417, 5.598, 10.107], [8.162, 0.783, 13.969], [4.506, 4.257, 7.592], [0.11, 7.644, 7.577], [5.345, 5.358, 8.505], [7.55, 7.827, 11.1], [3.329, 9.028, 7.904], [9.567, 7.525, 5.197], [6.842, 2.643, 6.973], [1.53, 5.31, 10.826], [8.181, 8.832, 13.352], [1.149, 6.992, 12.887], [8.865, 10.266, 12.941], [4.549, 4.38, 10.78], [0.86, 8.117, 15.608], [8.248, 3.286, 10.961], [1.644, 3.966, 11.742], [9.227, 9.71, 16.123], [3.517, 10.362, 11.641], [9.565, 3.85, 23.628], [9.466, 9.441, 18.33], [3.958, 0.542, 17.744], [9.563, 10.54, 22.103], [4.314, 9.422, 21.816], [2.294, 7.816, 18.954], [4.068, 6.892, 19.488], [4.313, 6.7, 21.616], [4.314, 4.17, 21.806], [6.062, 3.851, 23.626], [1.403, 2.344, 17.503], [7.813, 9.425, 21.81], [2.692, 4.084, 18.104], [6.063, 5.289, 22.096], [9.566, 6.656, 23.568], [9.561, 1.407, 23.58], [3.978, 7.612, 16.549], [0.812, 9.42, 21.811], [9.488, 5.459, 19.945], [2.523, 5.536, 20.009], [0.813, 7.948, 23.2], [2.63, 0.303, 20.044], [9.399, 4.29, 18.188], [7.814, 4.175, 21.814], [6.102, 0.326, 19.713], [3.792, 6.391, 14.108], [6.091, 2.912, 19.98], [7.935, 0.947, 15.937], [4.321, 1.449, 21.619], [7.813, 6.703, 21.614], [2.56, 9.096, 23.63], [1.007, 2.79, 14.833], [4.589, 2.976, 17.973], [9.675, 8.038, 19.832], [6.049, 4.313, 18.569], [0.813, 2.701, 23.205], [7.958, 6.892, 19.553], [4.313, 7.949, 23.203], [4.849, 8.611, 18.817], [7.683, 3.125, 18.042], [9.566, 5.287, 22.097], [2.564, 6.654, 23.572], [0.818, 6.697, 21.614], [9.562, 9.098, 23.627], [2.563, 10.534, 22.102], [4.251, 1.582, 19.486], [6.063, 6.657, 23.571], [6.064, 9.098, 23.629], [7.814, 1.455, 21.619], [0.952, 1.345, 19.443], [0.815, 4.168, 21.81], [9.798, 2.71, 19.403], [2.565, 3.848, 23.627], [2.564, 5.286, 22.097], [7.813, 7.953, 23.198], [4.315, 2.703, 23.201], [2.566, 1.406, 23.571], [7.938, 1.756, 19.541], [0.81, 1.448, 21.622], [7.464, 8.551, 18.497], [0.875, 4.985, 18.161], [6.064, 10.54, 22.104], [7.669, 4.447, 15.172], [9.556, 0.268, 20.026], [6.197, 10.509, 16.653], [7.814, 2.702, 23.205], [9.616, 1.936, 16.342], [9.377, 4.77, 16.216], [6.068, 1.408, 23.579], [6.052, 5.877, 19.987], [4.289, 5.421, 18.186], [0.752, 6.658, 19.435], [6.892, 5.352, 10.7], [-0.43, 7.165, 17.643], [2.738, 9.246, 17.302], [8.794, 6.83, 15.025], [4.519, 0.601, 14.248], [7.703, 5.556, 18.116], [1.985, 4.238, 14.8], [7.182, 6.366, 13.184], [1.221, 5.685, 15.37], [6.339, 7.909, 15.142], [3.198, 3.83, 16.002], [4.958, 6.787, 15.42], [4.666, 1.849, 15.974], [2.461, 2.835, 10.929], [8.16, 0.493, 18.031], [2.884, 8.855, 13.924], [0.766, 10.232, 18.199], [5.945, 5.33, 15.726], [-0.185, 6.572, 15.954], [4.165, 9.822, 13.181], [6.105, 9.715, 18.25], [-0.071, 10.042, 13.415], [0.18, 9.622, 15.088]]}, "run_times": ["melt and quench of 2 cells with the learned potential PET-MAD, 64 runs (167 atoms): 2,115 to 6,260 s each on 4 vCPUs (AMD EPYC, Intel Xeon).", "r²SCAN relaxation in VASP, 127 runs (167 atoms): 898 to 16,058 s each on 16 vCPUs (AMD EPYC, Intel Xeon).", "HSE06 single point in VASP, 4 runs (167 atoms): 1,691 to 2,529 s each on 16 vCPUs (AMD EPYC).", "r²SCAN relaxation in VASP, with no result as it passed its time limit: 24,004 s on 16 vCPUs (AMD EPYC)."]}